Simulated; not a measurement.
{"formula": "Sc6RhIr5", "space_group": "Cmmm", "property": "Bader charges", "method": {"name": "r²SCAN, with Bader's analysis of the density", "program": "our DFT code", "known_error": "In our tests on over 100 crystals, our DFT code's and VASP's mean charges of an element differed by 0.01 e in the median, and by about 0.3 e at most, in perchlorates, where our DFT code's match a calculation with all the electrons."}, "notes": ["Sites are numbered by element in the order of the structure's list, and are given only where an element's atoms differ by 0.05 e or more.", "A Bader charge is not an oxidation state: in a salt it's usually smaller, and in an alloy it also counts how the atoms share the space.", "Our own script averages the atoms' charges, and gives any maximum of the density on a bond between two like atoms of a non-metal or metalloid to those atoms.", "Electrons between the atoms, as in an electride, count as an atom's unless the density has a maximum there.", "The values leave out spin–orbit coupling."], "structure": {"cell": {"a": 4.543, "b": 13.629, "c": 6.418}, "sites": [["Sc", "4k", 0, 0, 0.2493], ["Sc", "8n", 0, 0.3335, 0.2492], ["Rh", "2b", 0.5, 0, 0], ["Ir", "2c", 0.5, 0, 0.5], ["Ir", "4i", 0, 0.1665, 0], ["Ir", "4j", 0, 0.1668, 0.5]], "relaxed_in": "r²SCAN", "starting_structure": "a calculated one from the Alexandria database"}, "values": {"mean_charges_e": {"Sc": 1.63, "Rh": -1.28, "Ir": -1.7}, "charges_of_unlike_sites_e": {"Ir1": -1.73, "Ir2": -1.74, "Ir3": -1.63}, "mean_basin_volumes_Å3": {"Sc": 9.5, "Rh": 21.4, "Ir": 24.0}}, "ground_state": {"method": "r²SCAN", "program": "our DFT code", "energy_above_hull_meV_per_atom": 2, "magnetic_order": "none"}, "run_times": {"this_property": ["Our DFT code, r²SCAN single point with Bader charges (12 atoms, 432 k-points): 44 s on 4 vCPUs (AMD EPYC)."]}}